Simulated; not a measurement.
{"formula": "NaPtIrO4", "space_group": "Imma", "property": "relaxed structure and formation energy", "method": {"name": "r²SCAN", "program": "our DFT code", "known_error": "On oxides and halides in our tests, it missed measured formation enthalpies by 0.07 eV per atom and volumes by 1% on average. Its competing phases and elements may have used any of our builds. Put on one zero, their energies agreed within 0.13 meV per atom in nine of ten, but about one magnetic run in fifty ended in another state."}, "notes": ["A learned potential took the relaxation's first steps, and DFT finished it. No distortion of lower symmetry was looked for, except any that an order of spins or orbitals brings, so the crystal may be unstable against one.", "The values with spin–orbit coupling rest on a further run, with no atom moved. All the others leave it out. In our tests on six compounds, our DFT code and VASP differed by 0.01 eV per atom on average in the coupling's effect on the formation energy.", "The hull is built from a list of measured and predicted phases of these elements, in the same method. Most of those were relaxed by a learned potential and then loosely by DFT, which in a few left the potential's cell as it was.", "In our tests the cohesive energies of 22 transition metals missed by 0.4 eV per atom on average, and a compound carries its elements' errors in proportion.", "A label such as O1 counts that element's sites, in the structure's order.", "The formation energy is relative to bcc Na, fcc Pt, fcc Ir and O₂ molecules.", "Our list of phases has no other structure of this formula, so none was compared.", "With spin–orbit coupling a gap in r²SCAN is usually too narrow, so it needn't be nearer the real one than the gap without."], "caution": "Some of these results are doubtful; see the notes after them.", "structure": {"cell": {"a": 6.252, "b": 6.371, "c": 8.894}, "sites": [["Na", "4e", 0, 0.25, 0.6252], ["Pt", "4c", 0.25, 0.25, 0.25], ["Ir", "4a", 0, 0, 0], ["O", "8h", 0, 0.0446, 0.2303], ["O", "8i", 0.2083, 0.25, 0.0228]], "relaxed_in": "r²SCAN", "before_relaxation": {"source": "a calculated one from the Alexandria database", "space_group": "Imma", "cell": {"a": 6.368, "b": 6.43, "c": 9.002}, "sites": [["Na", "4e", 0, 0.25, 0.624], ["Pt", "4c", 0.25, 0.25, 0.25], ["Ir", "4a", 0, 0, 0], ["O", "8h", 0, 0.0437, 0.2287], ["O", "8i", 0.2059, 0.25, 0.0217]]}}, "values": {"formation_energy_eV_per_atom": -0.973, "energy_above_hull_meV_per_atom": 99, "cohesive_energy_eV_per_atom": 4.58, "band_gap_eV": 0.86, "gap_is_direct": false, "least_direct_gap_eV": 0.88, "density_g_per_cm3": 8.89, "volume_Å3_per_atom": 12.65, "magnetic_order": "none", "formation_energy_with_spin_orbit_eV_per_atom": -0.993, "band_gap_with_spin_orbit_eV": 0.72, "least_direct_gap_with_spin_orbit_eV": 0.72, "dimensions_of_bonding": 3, "is_polar": false, "nearest_neighbours_Å": {"Pt–O": 2.04, "Ir–O": 2.07, "Na–O": 2.25}, "neighbours": {"Na": "4 O (2 at 2.25 and 2 at 2.28 Å) [NaO₄ tetrahedron]", "Pt": "6 O (2 at 2.04 and 4 at 2.05 Å) [PtO₆ octahedron, angles 79 to 101°]", "Ir": "6 O at 2.07 Å [IrO₆ octahedron, angles 78 to 102°]", "O1": "2 Pt at 2.05 Å, 1 Ir at 2.07 Å and 1 Na at 2.28 Å", "O2": "1 Pt at 2.04 Å, 2 Ir at 2.07 Å and 1 Na at 2.25 Å"}, "shortest_distances_of_other_pairs_Å": {"Pt–Pt": 3.13, "Pt–Ir": 3.15, "Ir–Ir": 3.19, "Na–Ir": 3.68, "Na–Pt": 3.68, "Na–Na": 3.83}, "lowest_mixture_of_other_formulas": [{"formula": "IrO2", "space_group": "P4_2/mnm", "share_of_atoms": 0.429, "formation_energy_eV_per_atom": -0.949, "structure_is_from": "the Materials Project"}, {"formula": "Na2PtO3", "space_group": "Fddd", "share_of_atoms": 0.343, "formation_energy_eV_per_atom": -1.335, "structure_is_from": "the Materials Project"}, {"formula": "NaPt3O4", "space_group": "Pm-3n", "share_of_atoms": 0.229, "formation_energy_eV_per_atom": -0.91, "structure_is_from": "the Materials Project"}], "energy_above_that_mixture_meV_per_atom": 99}, "notes_on_the_results": {"notes": ["Through its 4 O, Na shares corners with 6 Pt and 6 Ir. Through its 6 O, Pt shares edges with 2 Pt and 4 Ir, and corners with 6 Na. Through its 6 O, Ir shares edges with 4 Pt and 2 Ir, and corners with 6 Na.", "No moments survive from a start with parallel spins.", "The band gap is indirect, from the zone-boundary point k = (0.5, 0, 0.5) to the zone-boundary point k = (0, 0, 1). The least direct gap lies at the zone-boundary point k = (0, 0, 1). Here k is in the reciprocal axes of the conventional cell.", "In our tests on compounds of Rh, Ir, Pd, Pt or Au with oxygen or a halogen, so narrow a gap in r²SCAN was typically 45 to 65% narrower than HSE06's, which may itself be too wide."]}, "run_times": {"relaxation_and_ground_state": ["The learned potential PET-MAD, first guess at the structure, which DFT may not use (14 atoms): 14 s on 4 vCPUs (AMD EPYC).", "Our DFT code, r²SCAN single point, 3 runs (14 atoms): from 16 s (6×6×6 k-mesh) to 41 s (72 k-points, spin-polarised) on 4 vCPUs (Intel Xeon), summing to 82 s.", "Our DFT code, r²SCAN relaxation (14 atoms, 5×5×5 k-mesh, 6 steps): 8 s on 16 vCPUs (Intel Xeon).", "Our DFT code, r²SCAN single point with band energies (14 atoms, 5×5×5 k-mesh, bands at 115 k-points): 8 s on 16 vCPUs (Intel Xeon).", "Our DFT code, r²SCAN single point with band energies (14 atoms, 5×5×5 k-mesh, bands at 9 k-points): 15 s on 4 vCPUs (Intel Xeon).", "Our DFT code, r²SCAN+SOC single point with band energies, 2 runs (14 atoms, 4×4×4 k-mesh): 8 s (bands at 9 k-points) and 10 s (with a search for the band edges over many further k-points) on 16 vCPUs (Intel Xeon).", "Together these used 16 vCPU-minutes."]}}